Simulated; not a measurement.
{"formula": "Ba2NdBiO6", "space_group": "C2/m", "property": "surface energy and band edges", "of": {"face": "(0 0 1)", "termination": "half a plane of Nd, with O at 0.97 Å beneath it as cut"}, "method": {"name": "r²SCAN on a slab", "program": "our DFT code"}, "notes": ["The cut leaves half of one plane on each side, and a face that ends in a whole plane can have very different values.", "The cut breaks 9.1 Nd–O (2.33 to 2.34 Å) and 6.1 Ba–O (2.71 Å) bonds per nm², besides 12.2 Ba–O (3.40 Å) contacts, for the two new faces together.", "The slab is bare and stoichiometric. A learned potential (PET-OMat) chose its cut and starting positions, from which r²SCAN relaxed it, with its middle held.", "The values leave out spin–orbit coupling.", "The remaining notes are on the crystal's structure and ground state.", "Nd is calculated as trivalent, with its 4f electrons held in the core, so their moment and levels are left out. Its PAW file is pslibrary's, regenerated with an added f projector that was set by agreement with VASP.", "The gap in r²SCAN is usually too narrow, but the 4f levels that are left out, above all Pr's and Tb's, can really lie inside a wide gap, and make the real one narrower still.", "The ground state's values with spin–orbit coupling are our DFT code's without it, plus the changes that VASP finds in r²SCAN, since our DFT code can't add it with our PAW files that hold 4f electrons in the core."], "caution": "Some of these results are doubtful; see the notes after them.", "values": {"surface_energy_J_per_m2": null, "ionisation_energy_eV": null, "electron_affinity_eV": null}, "structure": {"cell": {"a": 10.659, "b": 6.169, "c": 6.222, "beta": 125.24}, "sites": [["Ba", "4i", 0.2481, 0, 0.7413], ["Nd", "2a", 0, 0, 0], ["Bi", "2d", 0, 0.5, 0.5], ["O", "4i", 0.2638, 0, 0.1918], ["O", "8j", 0.0395, 0.2604, 0.3042]], "relaxed_in": "r²SCAN", "starting_structure": "a calculated one from the Materials Project", "slab": {"atoms": 80, "thickness_A": 20.3, "surface_cell": {"a": 6.16, "b": 10.68, "gamma": 90.1}}}, "ground_state": {"method": "r²SCAN", "program": "our DFT code", "energy_above_hull_meV_per_atom": 0, "magnetic_order_without_4f_moments": "none"}, "notes_on_the_results": {"notes": ["More than 3.5 Å below the face, neighbouring atoms move 0.5 Å against each other as the slab relaxes, so it may no longer be a piece of this crystal. So its figures are unreliable, and none is given as a value."], "on_the_method": {"known_error": "None applies, since it gives no value."}}, "run_times": {"this_property": ["The learned potential PET-OMat, first guess at the structure, which DFT may not use (10 atoms): 8 s on 4 vCPUs (AMD EPYC).", "The learned potential PET-OMat, screening and relaxations of candidate slabs, 3 runs (at most 128 atoms): from 99 s (1 face) to 8.0 min (12 faces) on 16 vCPUs (AMD EPYC), summing to 11 min.", "Our DFT code, r²SCAN single point, 18 runs: from 10 s (20 atoms, 54 k-points) to 10 min (100 atoms, 49 k-points, cell with vacuum) on 16 vCPUs (AMD EPYC), summing to 21 min.", "Our DFT code, r²SCAN single point, 6 runs: from 10 s (10 atoms, 80 k-points) to 22 s (30 atoms, 4 k-points, cell with vacuum) on 4 vCPUs (AMD EPYC), summing to 98 s.", "Our DFT code, r²SCAN relaxation in a fixed cell, 8 runs (cell with vacuum): from 20 s (30 atoms, 9 k-points, 6 steps) to 88 s (60 atoms, 6 k-points, 14 steps) on 16 vCPUs (AMD EPYC), summing to 6.4 min.", "Our DFT code, r²SCAN single point with band energies, 4 runs (cell with vacuum): from 53 s (50 atoms, 16 k-points, bands at 16 k-points) to 85 s (80 atoms, 8 k-points, bands at 17 k-points) on 16 vCPUs (AMD EPYC), summing to 4.7 min.", "Our DFT code, r²SCAN single point with band energies, 2 runs (10 atoms, bands at 1 k-point): 9 s (60 k-points) and 9 s (48 k-points) on 4 vCPUs (AMD EPYC).", "Our DFT code, HSE06 single point with band energies (10 atoms, 60 k-points, bands at 5 k-points): 79 s on 16 vCPUs (AMD EPYC).", "Our DFT code, HSE06 single point, 3 runs (4 k-points, cell with vacuum): from 5.4 min (30 atoms) to 1.8 h (60 atoms) on 16 vCPUs (AMD EPYC), summing to 2.0 h.", "Together these used 44 vCPU-hours.", "These runs were for 6 cuts of its faces together."]}}